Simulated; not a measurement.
{"formula": "C16H8Cl2N6NiO4", "space_group": "P-1", "property": "orbital make-up of the electronic states", "method": {"name": "r²SCAN+rVV10, with Löwdin's projections of the states", "program": "our DFT code", "known_error": "In our tests on 61 crystals, our DFT code and VASP agreed within 0.05 eV on a centre and 1 point on a share nine times in ten, but another choice of orbitals often changes a share by 10 to 60% of itself, and typically moves a centre by 0.1 eV, or by 0.3 for an early metal's d and 0.7 for a metal's p."}, "notes": ["Our DFT code projects the states on free atoms' orbitals, made orthogonal by Löwdin's method, and our own script averages over energy, so counts and shares are approximate.", "A shell's centre is the mean energy of the middle 80% of its filled states, over all its element's atoms, and its marks are the means around their 10% and 90% points. Its count includes its share of the bonds, so a formally empty shell has one too.", "Energies are from the valence-band top, and states are counted down to −12 eV. A shell may have gaps between its marks, so its centre is a mean and needn't be a level. Weight in a distant band can pull a mark far out, and the centre too.", "The shares of the highest filled and the lowest empty state are means over any states that are degenerate with them. Those within 0.3 eV can differ, since a flatter band nearby can outweigh that state.", "The rest of the states lies in shells that aren't named, such as most elements' outer s, or in no orbital, as between the atoms. Most metals' empty p shells aren't projected on, so their neighbours' counts and shares take in part of that weight.", "The remaining notes are on the crystal's structure and ground state.", "Without a U, the gap in r²SCAN+rVV10 of a compound with moments on an open d shell can be several times too narrow.", "r²SCAN+rVV10 can choose the wrong magnetic order, or give one to a crystal that really has none."], "caution": "Some of these results are doubtful; see the notes after them.", "structure": {"cell": {"a": 3.531, "b": 6.153, "c": 17.35, "alpha": 90.42, "beta": 98.35, "gamma": 91.9}, "sites": [["Ni", "1a", 0, 0, 0], ["C", "2i", -0.016, 0.0361, 0.8266], ["C", "2i", 0.0622, 0.9474, 0.5765], ["C", "2i", 0.0952, 0.9365, 0.6625], ["C", "2i", 0.093, 0.8543, 0.4471], ["C", "2i", 0.0944, 0.8213, 0.236], ["C", "2i", 0.1607, 0.7937, 0.5246], ["C", "2i", 0.1775, 0.7363, 0.3771], ["C", "2i", 0.212, 0.6306, 0.2045], ["O", "2i", 0.2288, 0.7955, 0.705], ["O", "2i", 0.331, 0.5642, 0.3737], ["N", "2i", 0.0586, 0.8688, 0.3134], ["N", "2i", 0.0784, 0.8669, 0.1082], ["N", "2i", 0.1968, 0.6673, 0.1278], ["H", "2i", 0.0871, 0.874, 0.8277], ["H", "2i", 0.2857, 0.6414, 0.5441], ["H", "2i", 0.2742, 0.5659, 0.0865], ["H", "2i", 0.3054, 0.4796, 0.2307], ["Cl", "2i", 0.5423, 0.2475, 0.0401]], "relaxed_in": "r²SCAN+rVV10", "starting_structure": "a measured one from the Crystallography Open Database"}, "values": {"filled_shells": {"Ni 3d": {"electrons_per_atom": 8.3, "centre_eV": -1.61, "lower_mark_eV": -4.0, "upper_mark_eV": -0.3}, "C 2p": {"electrons_per_atom": 2.4, "centre_eV": -5.99, "lower_mark_eV": -10.1, "upper_mark_eV": -1.7}, "O 2p": {"electrons_per_atom": 4.5, "centre_eV": -4.43, "lower_mark_eV": -7.5, "upper_mark_eV": -1.8}, "N 2p": {"electrons_per_atom": 3.2, "centre_eV": -5.92, "lower_mark_eV": -10.8, "upper_mark_eV": -1.3}, "H 1s": {"electrons_per_atom": 0.6, "centre_eV": -7.36, "lower_mark_eV": -10.6, "upper_mark_eV": -4.9}, "Cl 3p": {"electrons_per_atom": 5.6, "centre_eV": -2.09, "lower_mark_eV": -3.9, "upper_mark_eV": -0.5}}, "shares_within_0.3_eV_of_the_valence_band_top_percent": {"Ni 3d": 42, "Cl 3p": 30, "N 2p": 13, "C 2p": 10, "O 2p": 1, "the rest": 4}, "shares_within_0.3_eV_of_the_conduction_band_bottom_percent": {"C 2p": 67, "O 2p": 31, "the rest": 2}, "shares_of_the_highest_filled_state_percent": {"Cl 3p": 62, "Ni 3d": 29, "N 2p": 5, "C 2p": 1, "the rest": 3}, "shares_of_the_lowest_empty_state_percent": {"C 2p": 66, "O 2p": 32, "N 2p": 1, "the rest": 2}, "other_spins_edge_below_the_valence_band_top_eV": 0.08, "other_spins_edge_above_the_conduction_band_bottom_eV": 0.0, "top_and_bottom_have_opposite_spins": true}, "ground_state": {"method": "r²SCAN+rVV10", "program": "our DFT code", "energy_above_hull_meV_per_atom": 230, "magnetic_order": "ferromagnetic", "kind_of_order_is_decided_in_this_method": false}, "notes_on_the_results": {"notes": ["What a shell has below the lowest energy that is counted, as in the 2s bands of N, O and F, is left out, so its count can be short. That limit may run through a band here, so the marks and centres of C 2p, N 2p and H 1s may depend on it.", "The remaining notes are on the crystal's structure and ground state.", "The crystal's relaxation moved far from the starting structure.", "Its volume ends 6% smaller than in the measured structure from which it began. The calculation leaves out thermal and zero-point expansion.", "The magnetic order is undecided, since the lowest states are too close to rank with confidence."]}, "run_times": {"this_property": ["Our DFT code, r²SCAN+rVV10 single point with density of states (37 atoms, 120 k-points, 576-point k-mesh for the density of states, spin-polarised): 2.5 min on 16 vCPUs (AMD EPYC)."]}}